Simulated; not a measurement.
{"formula": "SrSiN2", "space_group": "I-42d", "property": "band gap under pressure", "method": {"name": "r²SCAN, from cells of slightly less and more volume with the shape and atoms relaxed, at 0 K", "program": "dft", "known_error": "In our tests of r²SCAN on nine mostly stiff crystals without moments, the gap's dE/d ln V was on average 1.0 eV from the measured one and its dE/dP 7 meV per GPa, though a soft crystal's error per GPa can be many times that."}, "notes": ["The remaining notes are on the crystal's structure and ground state.", "The gap in r²SCAN is typically 20 to 30% too narrow, by our tests."], "structure": {"cell": {"a": 5.415, "c": 7.164}, "sites": [["Sr", "4a", 0, 0, 0], ["Si", "4b", 0, 0, 0.5], ["N", "8d", 0.3774, 0.25, 0.125]], "relaxed_in": "r²SCAN", "starting_structure": "a calculated one from the Alexandria database"}, "values": {"gap_slope_with_pressure_meV_per_GPa": 10.5, "gap_slope_with_log_volume_eV": -1.45, "least_direct_gap_slope_with_log_volume_eV": 1.25, "hydrostatic_bulk_modulus_GPa": 138}, "ground_state": {"method": "r²SCAN", "program": "dft", "energy_above_hull_meV_per_atom": 58, "band_gap_eV": 3.84, "magnetic_order": "none"}, "notes_on_the_results": {"notes": ["With 2% less and more volume (steps of 0.02 in ln V), and the shape and atoms relaxed, the pressure changes by +2.87 and −2.67 GPa, which is a bulk modulus of 138 GPa. Each 1% of volume changes a by 0.16% and c by 0.67%.", "The r²SCAN gap changes by +27 meV when squeezed and by −30 meV when stretched, so dE/d ln V is −1.45 eV and dE/dP is 10.5 meV per GPa.", "The least direct gap changes by −27 meV when squeezed and by +23 meV when stretched, so its dE/d ln V is 1.25 eV and its dE/dP is −9.0 meV per GPa.", "The remaining notes are on the crystal's structure and ground state.", "The crystal lies 58 meV per atom above another structure of this formula, a measured one (COD 4343851) in space group P2_1/c."]}, "run_times": {"this_property": ["r²SCAN relaxation in a fixed cell, 5 runs (8 atoms, 7×7×7 k-mesh): from 6 s (1 step) to 14 s (2 steps) on 4 vCPUs, summing to 53 s.", "r²SCAN single point with band energies, 3 runs (8 atoms, 5×5×5 k-mesh, bands at 39 k-points): 5 to 6 s each on 4 vCPUs (AMD EPYC), summing to 16 s.", "Together these used 4.6 vCPU-minutes."]}}